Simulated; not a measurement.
{"formula": "Ag2Au3", "space_group": "I4/mmm", "property": "orbital make-up of the electronic states", "method": {"name": "r²SCAN, with Löwdin's projections of the states", "program": "our DFT code", "known_error": "In our tests on 61 crystals, our DFT code and VASP agreed within 0.05 eV on a centre and 1 point on a share nine times in ten, but another choice of orbitals often changes a share by 10 to 60% of itself, and typically moves a centre by 0.1 eV, or by 0.3 for an early metal's d and 0.7 for a metal's p."}, "notes": ["Our DFT code projects the states on free atoms' orbitals, made orthogonal by Löwdin's method, and our own script averages over energy, so counts and shares are approximate.", "A shell's centre is the mean energy of the middle 80% of its filled states, over all its element's atoms, and its marks are the means around their 10% and 90% points. Its count includes its share of the bonds, so a formally empty shell has one too.", "Energies are from the Fermi level, and states are counted down to −12 eV. A shell may have gaps between its marks, so its centre is a mean and needn't be a level. Weight in a distant band can pull a mark far out, and the centre too.", "Densities of states are of both spins, and are converged to about 5%, except beside narrow peaks and in dips. Those at the Fermi level are averaged over about 0.1 eV, so beside a steep edge they take in its tail.", "These states are calculated without spin–orbit coupling, which would split Au 5d."], "caution": "Some of these results are doubtful; see the notes after them.", "values": {"filled_shells": {"Ag 4d": {"electrons_per_atom": 9.9, "centre_eV": -4.66, "lower_mark_eV": -6.3, "upper_mark_eV": -2.9}, "Au 5d": {"electrons_per_atom": 9.8, "centre_eV": -4.32, "lower_mark_eV": -6.3, "upper_mark_eV": -2.5}}, "states_at_the_fermi_level_per_eV_per_atom": 0.26, "mean_states_per_eV_per_atom_in_ranges_from_the_fermi_level": {"−1.5 to 0 eV": 0.24, "−0.3 to 0 eV": 0.22, "0 to 0.3 eV": 0.27, "0 to 1.5 eV": 0.26}, "shares_at_the_fermi_level_percent": {"Au 5d": 18, "Ag 4d": 7, "the rest": 75}, "states_at_the_fermi_level_per_eV_per_atom_of_its_element": {"Ag 4d": 0.043, "Au 5d": 0.078}}, "structure": {"cell": {"a": 2.894, "c": 20.769}, "sites": [["Ag", "4e", 0, 0, 0.4], ["Au", "2a", 0, 0, 0], ["Au", "4e", 0, 0, 0.1991]], "relaxed_in": "r²SCAN", "starting_structure": "a calculated one from the Alexandria database"}, "ground_state": {"method": "r²SCAN", "program": "our DFT code", "energy_above_hull_meV_per_atom": 6, "magnetic_order": "none"}, "notes_on_the_results": {"notes": ["Within 1.5 eV of the Fermi level the density of states, per eV and atom and averaged over about 0.1 eV, is highest (0.28) at −0.85 eV. Within 1.5 eV of the Fermi level it is lowest (0.22) at −0.15 eV.", "The rest of the states lies in shells that aren't named, such as most elements' outer s, or in no orbital, as between the atoms. At the Fermi level it is so large that the named shells are a poor description. Most metals' empty p shells aren't projected on, so their neighbours' counts and shares take in part of that weight.", "The remaining notes are on the crystal's structure and ground state.", "Another structure of this formula, one from OQMD in space group P4/m, lies 6 meV per atom below the crystal."]}, "run_times": {"this_property": ["Our DFT code, r²SCAN single point with density of states (5 atoms, 12×12×12 k-mesh, 23×23×23 k-mesh for the density of states): 18 s on 16 vCPUs (AMD EPYC)."]}}